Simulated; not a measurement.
{"film": "amorphous In–W–Zn oxide (In:W:Zn = 3:1:2)", "defect": "one H in an oxygen vacancy", "series": "Single H atoms in oxygen vacancies in amorphous In–W–Zn oxide (In:W:Zn = 3:1:2), from site to site", "method": "Plane-wave PAW DFT in our DFT code, at the one k-point (¼, ¼, ¼) and at the film's own fixed lattice. r²SCAN found the structures, with the middle of a smooth cutoff at 330 eV in the searches and then at 540 eV. HSE06, DD-PBE0 and HISS are single points at those structures, at 510 eV. DD-PBE0 has 1/ε∞ = 0.254 of exact exchange, by the film's calculated ε∞, and HISS is a double range-separated hybrid. An even number of electrons was relaxed without spin, and then tested for a lower magnetic state in r²SCAN, but in the hybrids' single points only at saddles with a narrow gap, and where W has about a fifth or more of r²SCAN's highest filled level. \"HSE06, relaxed\" is no single point, but has each structure converged again in HSE06. At each charge DFT relaxed starting structures about the site, and for a full shell that stayed there a learned potential proposed more. The lowest form at the site was taken, which needn't be the lowest in the cell. Where hops were searched, it then settled, step by step, into any lower minimum that it reaches with its electrons kept, either over less than 0.2 eV or, if that minimum is no hop away, by a way no higher than its lowest hop. Values are for the settled form unless they say otherwise. No search was made for single electrons on one or two W ions, which r²SCAN may not hold. Only forms with the H on metal were searched, and a hydroxyl beside trapped electrons may lie lower, as one did by 1.1 eV in r²SCAN in a cell of amorphous SnO₂. Further electrons count as the defect's if a metal within 4.2 Å of the H has a good share of them, so their trap may be a new bond beside it. Some starts at −1 moved metals, an O or the H by 1 to 3 Å to make room for one, and how fast such a form arises is unknown. The learned potential followed up only the first round of those starts, and only where that gave a new or lower form. A formation energy has the Fermi level at the conduction edge, counts O from ½O₂ and H from ½H₂ at rest, and has Kumagai and Oba's correction for a charge's images. A level (q/q′) is the Fermi level at which those charges tie. Levels are counted from the same method's conduction edge in the perfect cell, with its atoms at rest, so a negative one is in the gap and a positive one in the band. That edge is at Γ, from a 2×2×2 mesh. Electrons that spread over more than a quarter of the atoms are the band's, and give no value. Atoms' shares and charges, lengths and harmonic wavenumbers are r²SCAN's. A free energy adds the ideal gas and three modes for each atom that comes or goes, and no other change in the film's vibrations or edges. To see whether the glass itself had relaxed, each full shell's form was undone, with any missing O put back in the best of up to 25 holes. A form one hop away wasn't, and may include such a gain. It's the end of one of the lowest few hops, and others may end lower. A metal counts as bonded to O and to H within 2.65 and 2.45 Å for In, 2.55 and 2.25 Å for W and 2.5 and 2.25 Å for Zn. A bond to O is broken or made if it passes that by 0.15 Å on both sides. Coordinates are in Å from the O, the vacant site, the H or the middle of two H.", "film's_making": "The film is modelled by 6 cubic and periodic cells of 155 atoms, with no surface and no hydrogen of their own. They're fully oxidised (In at +3, W at +6, Zn at +2), so no cation dopes them, and they have no carriers. A learned potential cooled each from a melt, at 30 K/ps from 1,900 to 700 K, at no pressure. Its cations began mixed at random, and cells so small can't show whether they would separate. r²SCAN relaxed the cells to zero pressure, though a cube keeps a shear stress, mostly of 1 to 2 GPa, and aged them: it put a vacancy (neutral, and +2) or a proton at each O, or a hydride beside each metal atom, relaxed, undid that and relaxed again, and kept forms that were over 0.04 eV lower with no O–O or metal–metal bond. A wider search can still find lower ones. A sputtered or ALD film isn't made so, and its structure may differ.", "known_errors": "A random sample of defects was repeated, across some tens of amorphous oxides of In or Sn with various other cations. At the same structures, 34 r²SCAN levels differed in VASP by 0.03 eV, and 70 formation energies by 0.05 (root mean squares; 2 and 4% of the gap). From each method's conduction edge, 136 levels lay on average 0.53 eV higher in r²SCAN than in the RPA with G₀W₀'s edge, and 0.38 higher in HSE06 (20 and 14% of G₀W₀'s gap). DD-PBE0's and HISS's differed from the RPA's by 2 and 4% of it (root mean squares), though their gaps are 19 and 23% wider. None of those was a one-electron level, or that of a hydroxyl's own search. The following tests are of the same methods in amorphous In–Ga–Zn oxides, and not in this film. At 34 sites r²SCAN's search was repeated with twice the effort and another seed. Of their 60 forms, 49 kept their energy within 0.05 eV. Seven came out lower, by up to 0.4 eV (about 30% of r²SCAN's gap), and four higher, by up to 0.75. Forms in five compositions were relaxed again in cells eight times as large, in r²SCAN at the lower cutoff and with no new search. Some bare vacancies then gave their electrons to the band, and fell by 0.4 to 1.5 eV (30% of r²SCAN's gap or more), so the small cell can hold forms that a film wouldn't. They were all three neutral ones whose filled level lay within 0.3 eV of the conduction edge, three of 13 from there to 0.7, and seven of nine at +1 within 0.6, but none of 13 deeper forms. With electrons kept at the defect, 39 levels moved by 0.05 eV (root mean square; 4% of that gap), and 81 formation energies by 0.06, but 20 others, in which more than five atoms move over 0.5 Å, by 0.18 (15%). Those tests were made before starts that rearrange the film were added at −1. With about twice the starts, that form's energy then stayed within 0.05 eV at 11 of 16 sites, fell at two, by up to 0.7 eV (about half of r²SCAN's gap), and rose at three, by up to 0.5. In cells eight times as large, 20 forms with two electrons trapped beside one H were relaxed again too. Five of the nine whose filled level lay over r²SCAN's conduction edge or within 0.3 eV of it gave them to the band, but none of 11 deeper ones. With their electrons kept, their levels moved by 0.05 eV (root mean square; 3% of r²SCAN's gap).", "lab_check": "Nothing that this method gives for defects in this film has been checked against measurements. Against six measured amorphous oxides with Sn or Mg, HSE06's gaps were on average 31% too narrow, and HISS's and DD-PBE0's 12 and 15% off (root mean squares). What follows is of the same method in oxides of In, Ga and Zn alone. We found no measured thermodynamic level or formation energy of this defect in an amorphous film, so those and their trends with composition are unchecked. In crystalline ZnO, r²SCAN makes H on an O site a shallow donor, as is observed. Five of hydrogen's harmonic wavenumbers in crystalline ZnO and In₂O₃ were 5.3% from measured ones in r²SCAN (root mean square, with the stretches' anharmonicity taken out), which just misses our bar of 5%. This defect's two were 8% low and 5% high. HSE06's gap of amorphous InGaZnO₄ is 21% under measured ones, and DD-PBE0's and HISS's are 8 to 9% over.", "cell": {"atoms": "In30 W10 Zn20 O95", "side_Å": 12.55, "film's_density_g/cm³": 6.67}, "site": "cell 6, site 67 (In2Zn), an O that was chosen at random, apart from its cell's others", "that_O_in_the_perfect_film": {"its_metals_(and_how_many_O_each_has)": "Zn at 1.90 Å (4 O), In at 2.06 Å (5 O), In at 2.11 Å (6 O)", "Bader_charge_e": -1.28, "electron's_potential_energy_over_the_mean_at_O_eV": 0.63, "atoms_within_3.5_Å_xyz": "O 0.00 0.00 0.00; Zn -0.42 1.79 -0.49; In -1.49 -1.43 0.03; In 2.09 0.24 -0.02; O 1.47 2.35 -0.21; O 2.00 0.25 -2.24; O -2.50 0.28 -1.71; O 0.98 -1.02 2.75; O -0.50 -2.91 1.05; O -3.00 -0.27 0.90; O -0.61 1.79 -2.60; O 2.70 -1.71 0.68; O 2.45 1.19 1.95; O 1.20 -2.45 -1.95; O -1.67 2.95 0.41; O -0.38 -0.60 -3.39; In 1.32 -3.19 0.23; O -1.49 -2.52 -1.91"}, "cell's_gap_eV": {"r²SCAN": 1.95, "HSE06": 3.04, "DD-PBE0": 3.79, "HISS": 3.93, "HSE06, relaxed": 3.1}, "calculated_static_permittivity_in_the_correction": 18.7, "charges": [{"charge": "+1", "starting_structures": "28", "hydrogen_is": "H on metal", "hydrogen": [{"nearest_O_Å": 2.799, "its_metals": "Zn at 1.64 Å (3 O), In at 2.06 Å (5 O)", "Bader_charge_e": -0.44}], "from_the_chosen_site_Å": 0.25, "film's_change": {"furthest_move": "Zn by 0.96 Å", "move_over_0.5_Å": "1 Zn, 2 In and 2 O", "bonds_broken": "3 In–O and 3 Zn–O", "bonds_made": "3 In–O and 1 Zn–O"}, "atoms_within_3.5_Å_xyz": "H 0.00 0.00 0.00; Zn 0.02 1.57 0.47; In -1.37 -1.51 -0.25; In 2.68 0.24 -0.23; O 1.80 2.14 -0.13; O -2.22 -0.06 -1.74; O -2.71 -0.38 0.92; O -0.25 -2.82 0.83; O 1.14 -1.04 2.58; O 2.06 0.18 -2.24; O -1.42 2.85 0.56; O 0.56 2.15 2.36; O -0.53 1.62 -2.82; In -3.11 1.50 -0.09; O 2.96 -1.75 0.52", "H's_wavenumbers_cm⁻¹": [1502, 752, 580], "formation_energy_eV": {"r²SCAN": 3.36, "HSE06": 3.42, "DD-PBE0": 3.77, "HISS": 4.06, "HSE06, relaxed": 3.39}, "of_which_the_images'_correction_in_r²SCAN_eV": 0.08, "a_lower_form_one_hop_away": {"hop": "from H on metal to a hydroxyl", "barrier_in_r²SCAN_eV": 0.99, "formation_energy_eV": {"r²SCAN": 3.18, "HSE06": 3.15, "DD-PBE0": 3.5, "HISS": 3.89, "HSE06, relaxed": 3.18}}, "to_add_for_a_free_energy_eV": {"for its H, against 0.05 bar of H₂": {"100 °C": 0.29}, "note": "Those two gases can't be in equilibrium together. In H₂, water sets a far lower potential for O, which wasn't calculated."}}, {"charge": "0", "starting_structures": "10, of which 4 gave electrons to the conduction band", "hydrogen_is": "H on metal", "hydrogen": [{"nearest_O_Å": 2.573, "its_metals": "Zn at 1.59 Å (3 O), In at 2.00 Å (5 O)", "Bader_charge_e": -0.43}], "trapped_electrons": {"of_the_highest_filled_level": "In with 5 O has 29% (and gains 0.44 e)"}, "from_the_chosen_site_Å": 1.77, "film's_change": {"furthest_move": "Zn by 1.31 Å", "move_over_0.5_Å": "1 Zn, 2 O and 1 In", "bonds_broken": "3 In–O and 1 Zn–O", "bonds_made": "4 In–O and 2 Zn–O"}, "trapped_electrons'_Kohn–Sham_level_eV": {"r²SCAN": -0.2, "HSE06": -0.61, "DD-PBE0": -1.3, "HISS": -0.98, "HSE06, relaxed": -0.81}, "formation_energy_eV": {"r²SCAN": 4.03, "HSE06": 3.93, "DD-PBE0": 3.95, "HISS": 4.36, "HSE06, relaxed": 3.91}}, {"charge": "−1", "starting_structures": "64, of which 27 gave electrons to the conduction band, 6 trapped their charge elsewhere in the film and 2 went to another place or bonding", "hydrogen_is": "H on metal", "hydrogen": [{"nearest_O_Å": 2.596, "its_metals": "Zn at 1.72 Å (3 O), In at 1.89 Å (5 O)", "Bader_charge_e": -0.43}], "trapped_electrons": {"of_the_highest_filled_level": "In with 3 O has 13% (and gains 0.53 e), In with 4 O has 12% (and gains 0.61 e)", "closest_of_those_metals": "In–In at 2.81 Å, against 3.32 in the perfect film"}, "from_the_chosen_site_Å": 0.63, "film's_change": {"furthest_move": "O by 3.57 Å", "move_over_0.5_Å": "2 O, 4 In and 1 Zn", "bonds_broken": "5 In–O, 1 W–O and 1 Zn–O", "bonds_made": "4 In–O, 1 W–O and 3 Zn–O"}, "atoms_within_3.5_Å_xyz": "H 0.00 0.00 0.00; Zn -0.63 1.46 0.67; In 1.86 0.28 0.17; O 1.57 0.42 -2.02; O -1.28 0.48 2.24; O 1.13 2.37 0.39; In -1.64 -1.58 1.55; O -0.98 1.63 -2.28; O 2.23 -1.74 1.04; O -2.85 0.27 -1.19; In 0.54 -3.06 0.57; O 0.71 -2.62 -1.61; O -0.97 -0.87 -2.98; O 2.10 1.07 2.31; W 0.67 1.60 -3.00", "H's_wavenumbers_cm⁻¹": [1250, 1202, 699], "trapped_electrons'_Kohn–Sham_level_eV": {"r²SCAN": -1.59, "HSE06": -2.33, "DD-PBE0": -3.06, "HISS": -2.92, "HSE06, relaxed": -2.41}, "formation_energy_eV": {"r²SCAN": 3.2, "HSE06": 2.85, "DD-PBE0": 2.52, "HISS": 3.0, "HSE06, relaxed": 2.81}, "of_which_the_images'_correction_in_r²SCAN_eV": 0.06, "to_add_for_a_free_energy_eV": {"note": "Those two gases can't be in equilibrium together. In H₂, water sets a far lower potential for O, which wasn't calculated."}}], "level_(+1/−1)_from_the_conduction_edge_eV": {"r²SCAN": -0.08, "HSE06": -0.28, "DD-PBE0": -0.62, "HISS": -0.53, "HSE06, relaxed": -0.29}, "that_level_with_the_lower_forms_one_hop_away_eV": {"r²SCAN": 0.01, "HSE06": -0.15, "DD-PBE0": -0.49, "HISS": -0.45, "HSE06, relaxed": -0.19}, "stable_charge_at_the_conduction_edge,_before_any_hop": {"r²SCAN": "−1", "HSE06": "−1", "DD-PBE0": "−1", "HISS": "−1", "HSE06, relaxed": "−1"}, "those_methods_agree_on_it": true, "formation_energy_of_this_site's_vacancy_with_no_H,_before_any_settling_elsewhere,_by_charge_eV": {"+2": {"r²SCAN": 3.9, "HSE06": 4.1, "DD-PBE0": 4.81, "HISS": 5.23, "HSE06, relaxed": 4.16}, "0": {"r²SCAN": 3.46, "HSE06": 3.18, "DD-PBE0": 3.19, "HISS": 3.64, "HSE06, relaxed": 3.16}}, "energy_of_filling_it_from_H₂,_for_each_H,_with_electrons_at_the_conduction_edge_eV": {"from charge 0 to +1": {"r²SCAN": -0.1, "HSE06": 0.24, "DD-PBE0": 0.57, "HISS": 0.42, "HSE06, relaxed": 0.24}, "from charge +2 to +1": {"r²SCAN": -0.53, "HSE06": -0.68, "DD-PBE0": -1.04, "HISS": -1.18, "HSE06, relaxed": -0.77}}, "notes": ["At charge +1, the film doesn't go back once the defect is undone, but in r²SCAN stays 0.06 eV over where it began.", "At charge 0, in r²SCAN, the highest filled level lies over the conduction edge or within 0.6 eV of it, so in a larger cell the band may take its electrons.", "In r²SCAN, the other charge is the stable one after that hop."], "note_on_the_runs": "A run of rough relaxations has up to four, with the time of all and the steps of the longest.", "run_times": ["rough r²SCAN relaxations of a search, in our DFT code, 51 runs (155 atoms): 97 to 3,029 s each on 4 vCPUs (AMD EPYC, AMD EPYC 9755, Intel Xeon).", "relaxations with a learned potential, and not DFT, 2 runs (155 atoms): 7 to 12 s each on one shared H100.", "r²SCAN relaxation and single point, in our DFT code, 6 runs (155 atoms): 242 to 1,249 s each on 8 vCPUs (AMD EPYC, Intel Xeon).", "single points in HSE06, DD-PBE0, HISS, with the search for lower states, in our DFT code, 2 runs (155 atoms): 675 to 776 s each on 16 vCPUs (AMD EPYC).", "HSE06 relaxation and single point, in our DFT code, 2 runs (155 atoms): 421 to 632 s each on 16 vCPUs (AMD EPYC, Intel Xeon).", "r²SCAN force constants by finite differences, in our DFT code, 3 runs (155 atoms): 217 to 366 s each on 8 vCPUs (AMD EPYC, Intel Xeon).", "single points in HSE06, DD-PBE0, HISS, with the search for lower states, in our DFT code, 2 runs (155 atoms): 57 to 118 s each on one H100.", "HSE06 relaxation and single point, in our DFT code, 2 runs (155 atoms): 22 to 46 s each on one H100.", "the molecule O₂ in each method, in our DFT code (2 atoms): 59 s on one H200.", "the molecule H₂ in each method, in our DFT code (2 atoms): 42 s on one H200.", "single points in r²SCAN, HSE06, DD-PBE0, HISS, with the search for lower states, in our DFT code (155 atoms): 126 s on one H100.", "single points in HSE06, with the search for lower states, in our DFT code (155 atoms): 41 s on one H100."]}